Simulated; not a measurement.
{"formula": "KHS4", "space_group": "P-1", "property": "relaxed structure and formation energy", "method": {"name": "r²SCAN+rVV10", "program": "dft"}, "notes": ["The hull is built from a list of measured and predicted phases of these elements, in the same method. Most of those were relaxed by a learned potential and then loosely by DFT, which in a few left the potential's cell as it was.", "A label such as S1 counts that element's sites, in the structure's order.", "The formation energy is relative to bcc K, H₂ molecules and orthorhombic S₈.", "Our list of phases has no other structure of this formula, so none was compared.", "The gap in r²SCAN+rVV10 is typically 20 to 30% too narrow, by our tests."], "values": {"formation_energy_eV_per_atom": -0.384, "energy_above_hull_meV_per_atom": 82, "cohesive_energy_eV_per_atom": 2.98, "band_gap_eV": 1.39, "gap_is_direct": false, "least_direct_gap_eV": 1.46, "density_g_per_cm3": 1.85, "volume_Å3_per_atom": 25.18, "magnetic_order": "none", "dimensions_of_bonding": 3, "is_polar": false, "nearest_neighbours_Å": {"H–S": 1.37, "S–S": 2.02, "K–S": 3.19}, "neighbours": {"K": "8 S at 3.19 to 3.55 Å [1 more S at 3.69 Å]", "H": "1 S at 1.37 Å, facing 1 S at 2.32 Å (S–H···S 155°)", "S1": "1 S at 2.06 Å and 3 K (1 at 3.19, 1 at 3.20 and 1 at 3.28 Å)", "S2": "2 S at 2.02 and 2.06 Å (109° apart) and 1 K at 3.42 Å", "S3": "1 H at 1.37 Å, 1 S at 2.09 Å and 2 K at 3.31 and 3.55 Å", "S4": "2 S at 2.02 and 2.19 Å (104° apart) and 2 K at 3.19 Å"}, "lowest_mixture_of_other_formulas": [{"formula": "K2S5", "space_group": "P2_12_12_1", "share_of_atoms": 0.583, "formation_energy_eV_per_atom": -0.723, "structure_is_from": "the Materials Project"}, {"formula": "H2S", "space_group": "Pbcm", "share_of_atoms": 0.25, "formation_energy_eV_per_atom": -0.175, "structure_is_from": "the Materials Project"}, {"formula": "S", "share_of_atoms": 0.167}], "energy_above_that_mixture_meV_per_atom": 82}, "structure": {"cell": {"a": 5.861, "b": 6.268, "c": 8.837, "alpha": 76.08, "beta": 83.92, "gamma": 73.67}, "sites": [["K", "2i", 0.0418, 0.1757, 0.1704], ["H", "2i", 0.2283, 0.1608, 0.5775], ["S", "2i", 0.0492, 0.3152, 0.7881], ["S", "2i", 0.3088, 0.602, 0.2516], ["S", "2i", 0.3254, 0.9875, 0.5007], ["S", "2i", 0.4865, 0.3879, 0.115]], "relaxed_in": "r²SCAN+rVV10", "before_relaxation": {"source": "a calculated one from the Alexandria database", "space_group": "P-1", "cell": {"a": 6.211, "b": 6.472, "c": 9.238, "alpha": 81.55, "beta": 86.23, "gamma": 70.71}, "sites": [["K", "2i", 0.023, 0.2189, 0.178], ["H", "2i", 0.2415, 0.1323, 0.599], ["S", "2i", 0.0479, 0.2624, 0.8119], ["S", "2i", 0.2934, 0.6256, 0.2381], ["S", "2i", 0.336, 0.9871, 0.4983], ["S", "2i", 0.4694, 0.4016, 0.1071]]}}, "notes_on_the_results": {"notes": ["DFT reaches this structure both by itself and after a learned potential has taken the relaxation's first steps. No distortion of lower symmetry was looked for, except any that an order of spins or orbitals brings, so the crystal may be unstable against one.", "No moments survive from a start with parallel spins.", "The band gap is indirect, from Γ to the zone-boundary point k = (0.5, 0, 0). The least direct gap lies at the zone-boundary point k = (0.5, 0.5, 0.5). Here k is in the reciprocal axes of the conventional cell."], "on_the_method": {"known_error": "On compounds with a large volume per atom in our tests, it missed measured formation enthalpies by 0.06 eV per atom and volumes by 1.7% on average. Its competing phases and elements may have used any of our builds. Put on one zero, their energies agreed within 0.13 meV per atom in nine of ten, but about one magnetic run in fifty ended in another state."}}, "run_times": {"relaxation_and_ground_state": ["The learned potential PET-MAD, first guess at the structure, which DFT may not use (12 atoms): 12 s on 4 vCPUs (AMD EPYC).", "r²SCAN+rVV10 single point, 3 runs (12 atoms): from 3 s to 9 s (both of those: 32 k-points, spin-polarised) on 16 vCPUs, summing to 17 s.", "r²SCAN+rVV10 relaxation, 3 runs (12 atoms): from 3 s (24 k-points, 2 steps) to 11 s (18 k-points, 12 steps) on 16 vCPUs, summing to 24 s.", "r²SCAN+rVV10 single point with band energies, 3 runs (12 atoms, 36 k-points): from 3 s (bands at 30 k-points) to 12 s (bands at 52 k-points) on 16 vCPUs, summing to 20 s.", "Together these used 17 vCPU-minutes."]}}